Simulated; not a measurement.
{"formula": "CsC8", "space_group": "P6_222", "property": "optical response and colour of a metal", "method": {"name": "r²SCAN", "program": "dft", "known_error": "In our tests on 21 metals, its reflectance near 633 nm missed the measured one by 4 percentage points in the median, but by 19 to 28 in copper, TiN and AuAl₂, and in an earlier test by 38 in VN."}, "notes": ["The spectrum is that of independent particles, without local fields or spin–orbit coupling. The free electrons' damping isn't calculated, but taken as 0.1 eV. The transitions between bands are smeared by 0.1 eV, and their lifetimes, which would smooth peaks and dips, are left out.", "A reflectance is a flat surface's at normal incidence, and the colour is that of its mirror reflection in daylight. They and ε are means over polarisations. The film is free-standing and has that mean ε, and the sunlight is AM1.5G. The sphere is far smaller than the wavelength, and a value for a range is a mean over photon energy. The dip is the lowest clear local minimum from 390 to 750 nm, and its place is only rough.", "The lowest plasmon is taken as the first energy at which ε₁ rises through zero with an ε₂ under 2, or under 5 if that zero is sharp. The strongest peak of energy loss can lie far higher."], "structure": {"cell": {"a": 4.949, "c": 17.988}, "sites": [["Cs", "3c", 0.5, 0, 0], ["C", "6j", 0.1667, 0.3334, 0.5], ["C", "6j", 0.3333, 0.6666, 0.5], ["C", "12k", 0.1666, 0.3334, 0.8348]], "relaxed_in": "r²SCAN", "starting_structure": "a calculated one from the Materials Cloud three-dimensional crystals database, as copied in the data set Massive Atomic Diversity"}, "values": {"unscreened_plasma_energy_of_free_electrons_eV": 3.83, "least_unscreened_plasma_energy_over_polarisations_eV": 0.69, "polarisation_of_plasmon_and_onset": "across c", "lowest_plasmon_eV": 2.39, "interband_onset_eV": null, "width_of_clear_window_above_plasmon_eV": 0.66, "reflectance_percent": {"450 nm": 4, "550 nm": 37, "633 nm": 52, "650 nm": 53}, "permittivity_at_633_nm": {"ε1": -1.3, "ε2": 0.77}, "dip_in_reflectance": {"wavelength_nm": 480, "reflectance_percent": 2}, "interband_ε2": {"0.5 eV": 14, "0.75 eV": 9.8, "1 eV": 3.0, "1.25 eV": 1.5, "1.5 eV": 1.1, "2 eV": 0.53, "3 eV": 0.67, "5 eV": 2.2}, "plasmonic_quality_−ε1/ε2_at_633_nm": 1.6, "colour_CIELAB": {"L*": 65, "a*": 13, "b*": 69, "C*": 71}, "sunlight_absorbed_by_an_opaque_piece_percent": 53, "daylight_through_a_10_nm_film_percent": 94, "width_of_hyperbolic_range_eV": 0.96, "absorption_of_a_small_sphere_in_water_um2_per_um3": {"400 to 700 nm": 27, "700 to 1350 nm": 14}, "mean_interband_ε2_from_800_to_2500_nm": 5.2}, "measured": ["Measured on CsC8 (phase not stated): plasma energy 2 eV (single crystal, along c, approximate, effective Drude value, E parallel to c, polarized optical reflectance)."], "ground_state": {"method": "r²SCAN", "program": "dft", "energy_above_hull_meV_per_atom": 0, "magnetic_order": "none"}, "notes_on_the_results": {"notes": ["The free electrons' plasma energy is 3.83 eV (4.7 across c and 0.7 along c). The plasmon is given for light polarised across c, where the crystal conducts best. With the transitions between bands, the lowest plasmon lies at 2.39 eV, where that polarisation's ε₁ rises through zero and ε₂, with the free electrons' part, is 0.45. By axis, the lowest plasmons are: 2.39 eV across c and 1.11 eV along c.", "Up to 8 eV, the mean ε₂ of the transitions between bands has a local peak of 4.7 at 4.2 eV. For light polarised across c, the ε₂ of the transitions between bands is already over 1 at 0.3 eV, the lowest energy that is looked at, so no onset is given. But it falls under 1 higher up. Counting only energies below 5 eV, it stays there longest from 1.69 eV, and that stretch ends at 3.06 eV. It stays under 1 from the plasmon up to 3.06 eV, which is a clear window of 0.66 eV.", "At 633 nm, by axis, ε is −2.8 + 0.91i across c and 1.8 + 0.50i along c. Depending on the polarisation, it reflects 76% across c and 3% along c, a contrast of 73 points.", "Between 0.5 and 5 eV, a small sphere of it in water absorbs with its most prominent peak at 1.89 eV, where its cross-section for each volume is 127 μm² per μm³ and ε is −3.4 + 1.0i for the polarisation that absorbs most. The sphere's plasmon needs ε₁ near −3.5 and a small ε₂.", "From 1.33 eV to 2.29 eV the crystal is hyperbolic: ε₁ is negative for one polarisation and positive for another, and in both larger in size than ε₂. The loss matters least at 1.90 eV, where ε is −3.3 + 1.0i across c and 1.8 + 0.55i along c. Its lower end is set by the positive ε₁, and just beyond it ε is 0.89 + 0.93i along c. Its upper end is set by the negative ε₁, and just beyond it ε is −0.51 + 0.51i across c."]}, "run_times": {"this_property": ["r²SCAN single point with independent-particle optics (27 atoms, 243 k-points, 117 empty bands): 23 min on 16 vCPUs (AMD EPYC)."]}}